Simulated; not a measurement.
{"formula": "CsMnF3", "space_group": "Pm-3m", "property": "electric field gradients and quadrupole couplings", "method": {"name": "r²SCAN+U (U = 1.7 eV on Mn)", "program": "dft", "known_error": "In our tests on 74 crystals, none a known magnet or with a U, 83 quadrupole couplings lay typically 10% from the measured ones, but small ones can be far off, and in four salts with nearly degenerate d orbitals Fe's Mössbauer splittings were mostly 1.6 to 3 times too large."}, "notes": ["The gradients are for atoms at rest. Vzz is the tensor's principal value of largest size.", "The gradients are those of the magnetic state, whose order, uneven filling of the orbitals or slight distortion can give a site a gradient or an asymmetry that the structure's symmetry forbids. Where it makes a site's atoms differ, the largest is given.", "The remaining notes are on the crystal's structure and ground state.", "In our tests on five chlorides and bromides, the gap in r²SCAN with a U was up to 1.5 eV too narrow. We have tested no fluoride, whose gap may be several eV too narrow.", "r²SCAN+U can choose the wrong magnetic order, or give one to a crystal that really has none."], "structure": {"cell": {"a": 4.333}, "sites": [["Cs", "1a", 0, 0, 0], ["Mn", "1b", 0.5, 0.5, 0.5], ["F", "3c", 0, 0.5, 0.5]], "relaxed_in": "r²SCAN+U (U = 1.7 eV on Mn)", "starting_structure": "a calculated one from the Materials Cloud three-dimensional crystals database, as copied in the data set Massive Atomic Diversity"}, "values": {"sites": {"Cs": {"Vzz_1e21_V_per_m2": 0.0}, "Mn": {"Vzz_1e21_V_per_m2": 0.0}, "F": {"Vzz_1e21_V_per_m2": 7.44, "asymmetry": 0.0, "Vzz_axis": "along ⟨100⟩ (towards a neighbouring Mn)"}}}, "ground_state": {"method": "r²SCAN+U", "program": "dft", "energy_above_hull_meV_per_atom": 0, "magnetic_order": "antiferromagnetic"}, "notes_on_the_results": {"notes": ["Among the atoms of F, Vzz lies along 3 different directions.", "By Löwdin's projections, F's p orbital along the axis of Vzz holds 1.86 electrons, and the two across it 1.91 each on average. These counts move charge from anions to cations, so they compare only between sites with like neighbours, and to about 0.03 electron. In our tests an imbalance of under 0.2 electron followed the gradient poorly."]}, "run_times": {"this_property": ["r²SCAN+U single point with electric field gradients (10 atoms, 6×6×6 k-mesh, spin-polarised): 13 s on 4 vCPUs (AMD EPYC).", "r²SCAN+U single point (10 atoms, 6×6×6 k-mesh, spin-polarised): 16 s on 4 vCPUs (AMD EPYC).", "Together these used 1.9 vCPU-minutes."]}}